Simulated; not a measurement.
{"material": "amorphous SiO₂/largely crystalline HfO₂ with an oxide layer of 50% Ce and 50% Gd", "family": "dipole layers between amorphous silica and largely crystalline hafnia", "design": {"dopant": "Ce", "codopant": "Gd", "share": 50}, "added_cations_1e14_per_cm2": {"Ce": 3.63, "Gd": 3.63}, "method": "Learned potentials made this structure. NEP89 quenched the two films, and PET-MAD relaxed them, and then, with every mass set to 25 u, melted the middle of the stack at 5000 K, held it at 3200 K for 4.5 ps, cooled it to 1400 K in 9 ps and then to 100 K, and relaxed it. r²SCAN in VASP at 420 eV (PAW, Γ point, dipole correction) then relaxed it for up to 12 steps, towards 0.12 eV/Å. Atoms tagged 0 stayed where the potentials put them, and those tagged 2 moved as one body. A threshold shift is the vacuum step of a blank, which is the same stack with a layer of HfO₂, less this stack's. The learned potential is poor for open 4f shells, so it melted Y in place of Gd, and only the DFT relaxation tells the two apart. There Gd is trivalent, with its 4f electrons held in the core, so their levels are left out of the gap. Our DFT code has no PAW file of Eu, Gd or Yb with 4f in the core, so VASP calculated these cells. The undoped ones are our DFT code's.", "check_against_measurements": "This method missed its check: for six elements, differences between mean shifts were 0.32 V off, where 0.25 was allowed and predicting no change gives 0.44. That supports a large change's direction, and not its size. The other quantities are unchecked. No measured shift was compared for Ce. Measured with Gd alone, in other stacks: about −0.35 V from a cap of unknown dose, though +0.11 V without the gate's silicon overlayer (Caraveo-Frescas et al., Applied Physics Letters, 2012).", "limits": "There is no silicon channel, gate metal or fixed charge, and the layer was put at the interface by hand. The potentials have no explicit long-range electrostatics. PET-MAD's energies favour large dipoles more than r²SCAN's do, so it probably exaggerates differences between layers. The slab's free faces can set its gap. The melt's height is fixed by an assumed volume for each oxide, which the added thickness mostly repeats.", "note": "This is one small glass. Its step scatters from glass to glass by 0.6 to 1.2 V, depending on the layer, so only the mean of many is a prediction. A state's shares are of its weight inside VASP's PAW spheres, and another division would give other shares.", "zero_of_the_shifts": "The blank only adds HfO₂ to HfO₂, which should shift nothing, yet its vacuum step lies 0.26 ± 0.05 V from that of the stack with no layer, for an unknown cause. So the zero of these shifts is unsure by about that much, and those from the blank were mostly more negative than the measured ones.", "threshold_shift_of_all_cells_V": {"mean": -0.372, "standard_error": 0.061, "cells": 125, "mean_from_the_stack_with_no_layer": -0.116}, "r2SCAN": {"vacuum_step_hafnia_less_silica_eV": -1.616, "slab_gap_eV": 0.817, "highest_filled_state_shares": {"Si": 0.01, "O": 0.94, "Hf": 0.0, "Gd": 0.04, "Ce": 0.0}, "lowest_empty_state_shares": {"Si": 0.0, "O": 0.01, "Hf": 0.0, "Gd": 0.0, "Ce": 0.99}, "threshold_shift_V": 0.015, "largest_force_left_eV_per_angstrom": 0.458, "dopants": {"Ce": {"effective_coordination_number": 5.5, "oxygen_bond_angstrom": 2.259, "share_of_its_oxygens_on_Si": 0.52, "share_of_its_oxygens_on_Hf": 0.52}, "Gd": {"effective_coordination_number": 4.92, "oxygen_bond_angstrom": 2.27, "share_of_its_oxygens_on_Si": 0.76, "share_of_its_oxygens_on_Hf": 0.24}}, "Si_O_Si_bridges": 37, "oxygens_on_one_Si": 22, "O_O_bonds": 0}, "structure_from_the_learned_potentials": {"cell_angstrom": [10.5, 10.5, 29.0], "elements": "Si Si Si Si O Si O O O O O O O O Si O Si O O O O Si Si O Si O Si Si O Si O Si O O Si O O Si Si O Si O O O Si O Si O O O O O O O O Si O O O Si O O O O O O Si O O O Si O O O O Hf Hf Hf O O Hf O Hf O Hf O O Hf O O Hf Hf O O Hf Hf O O Hf Hf O O O O Hf O O Hf O Hf O O Hf O O O O O O O Hf O O O O Hf Hf O O O O O Hf Hf O O O O O O O O Hf Hf Gd O Ce Ce Ce O O O O O O O O O Ce O Gd Gd O O O Gd", "tags": "1011010101001010100110011001000000101001000111001101111100101101010111101222222221111221111221211111112211122121212122121112112122111222121222221111111111111111111111", "positions_angstrom": [[3.134, 8.762, 11.974], [0.029, 0.477, 6.178], [3.731, 3.462, 14.512], [1.82, 2.735, 9.552], [0.359, 4.674, 5.538], [9.637, 0.751, 16.536], [9.82, 3.483, 7.56], [7.395, 0.624, 11.684], [0.684, 6.24, 7.748], [8.202, 4.783, 12.272], [0.181, 1.954, 5.526], [3.672, 9.9, 7.83], [0.26, 6.447, 10.443], [10.15, 7.222, 5.549], [4.67, 3.819, 9.485], [7.643, 7.976, 5.627], [0.001, 5.628, 9.098], [6.54, 6.491, 7.425], [8.519, 3.264, 5.258], [5.684, 10.198, 9.899], [9.286, 10.116, 13.43], [5.299, 6.483, 8.437], [2.772, 0.63, 7.228], [2.328, 2.92, 13.808], [7.236, 9.951, 10.441], [7.267, 3.893, 7.48], [9.726, 9.904, 8.698], [4.18, 6.419, 13.66], [4.418, 3.445, 7.929], [9.18, 8.419, 6.054], [9.658, 9.838, 5.378], [4.358, 3.107, 6.358], [4.987, 6.878, 5.347], [2.139, 1.494, 8.456], [9.308, 2.794, 14.268], [1.559, 10.446, 6.386], [1.589, 9.055, 12.479], [0.732, 6.16, 6.118], [6.57, 6.749, 5.837], [5.161, 7.951, 9.032], [3.713, 6.039, 6.009], [9.44, 8.628, 7.673], [3.912, 6.239, 7.613], [5.512, 2.909, 10.461], [4.429, 9.36, 9.252], [3.854, 4.798, 13.436], [8.556, 4.02, 8.435], [9.779, 0.637, 7.622], [4.147, 9.754, 12.773], [9.08, 3.334, 18.12], [2.232, 6.563, 5.616], [0.756, 4.076, 9.503], [5.31, 5.328, 9.567], [7.821, 8.629, 11.129], [8.443, 3.131, 9.734], [7.834, 0.367, 13.266], [7.074, 5.351, 5.187], [8.817, 5.601, 8.758], [8.181, 0.073, 16.503], [9.993, 3.36, 5.949], [3.559, 7.192, 12.335], [1.505, 2.08, 11.015], [3.708, 4.437, 5.661], [0.124, 9.552, 9.95], [3.584, 1.677, 6.27], [5.68, 6.665, 14.126], [7.146, 3.866, 5.855], [3.098, 3.714, 9.991], [3.282, 9.125, 10.392], [8.219, 10.362, 9.252], [9.112, 5.429, 13.393], [5.812, 2.971, 5.625], [7.498, 3.008, 20.037], [0.546, 6.764, 23.76], [7.55, 6.764, 23.753], [4.049, 0.145, 22.283], [5.799, 2.81, 23.383], [7.549, 0.147, 22.284], [5.799, 4.28, 21.991], [9.301, 6.809, 21.798], [9.298, 2.809, 23.39], [5.714, 0.435, 18.155], [4.01, 9.748, 18.473], [2.202, 3.196, 18.018], [0.657, 9.72, 18.553], [5.8, 6.808, 21.798], [9.3, 4.281, 21.999], [3.993, 4.288, 18.087], [10.352, 2.623, 13.05], [4.066, 5.65, 20.086], [7.347, 9.548, 18.222], [7.55, 5.395, 22.28], [7.545, 3.957, 23.811], [2.442, 5.756, 18.058], [0.549, 5.397, 22.286], [7.467, 4.468, 18.565], [4.027, 2.943, 19.715], [6.63, 10.223, 14.111], [2.257, 1.895, 19.676], [4.632, 0.175, 14.456], [0.555, 5.708, 20.071], [0.511, 2.991, 19.921], [2.296, 1.561, 21.801], [2.298, 9.533, 21.999], [9.264, 1.951, 19.741], [0.562, 0.413, 20.205], [0.632, 8.191, 19.901], [0.547, 0.147, 22.286], [5.801, 1.558, 21.8], [5.677, 7.026, 19.699], [2.295, 6.812, 21.802], [4.077, 0.442, 20.159], [4.049, 5.396, 22.282], [2.289, 8.495, 17.91], [4.051, 6.762, 23.756], [9.333, 8.804, 18.265], [9.298, 9.532, 21.994], [4.05, 3.955, 23.809], [0.38, 7.485, 15.62], [5.8, 9.53, 21.994], [5.794, 1.836, 19.626], [7.677, 0.434, 19.886], [7.415, 5.68, 20.161], [0.548, 1.515, 23.761], [9.096, 5.903, 18.167], [9.274, 7.212, 19.672], [2.299, 2.809, 23.386], [2.346, 0.483, 18.233], [7.547, 9.206, 23.811], [0.546, 9.207, 23.811], [3.876, 4.057, 16.013], [5.719, 5.806, 17.96], [2.325, 7.003, 19.649], [2.298, 8.06, 23.387], [4.05, 9.204, 23.81], [0.549, 3.958, 23.813], [5.589, 8.422, 18.156], [7.549, 1.515, 23.76], [3.939, 8.243, 19.924], [4.048, 1.513, 23.755], [2.299, 4.282, 21.997], [9.298, 1.56, 21.804], [5.799, 8.058, 23.383], [9.298, 8.059, 23.384], [1.264, 0.892, 12.956], [7.448, 8.171, 19.803], [2.07, 8.7, 15.51], [0.485, 4.502, 18.182], [9.017, 8.438, 15.329], [0.229, 10.056, 16.241], [0.254, 5.434, 13.057], [9.042, 4.349, 14.683], [7.969, 1.989, 13.708], [7.411, 8.027, 16.507], [2.51, 0.173, 14.608], [5.882, 3.266, 18.084], [8.887, 7.02, 13.622], [4.334, 9.425, 16.077], [1.56, 4.242, 12.12], [9.865, 2.03, 15.592], [5.397, 7.287, 16.179], [7.356, 2.984, 11.459], [4.732, 2.18, 14.326], [9.996, 0.989, 18.085], [3.34, 6.977, 14.975], [9.927, 8.185, 11.51]]}, "structure_after_r2SCAN": {"cell_angstrom": [10.5, 10.5, 29.0], "elements": "Si Si Si Si O Si O O O O O O O O Si O Si O O O O Si Si O Si O Si Si O Si O Si O O Si O O Si Si O Si O O O Si O Si O O O O O O O O Si O O O Si O O O O O O Si O O O Si O O O O Hf Hf Hf O O Hf O Hf O Hf O O Hf O O Hf Hf O O Hf Hf O O Hf Hf O O O O Hf O O Hf O Hf O O Hf O O O O O O O Hf O O O O Hf Hf O O O O O Hf Hf O O O O O O O O Hf Hf Gd O Ce Ce Ce O O O O O O O O O Ce O Gd Gd O O O Gd", "tags": "1011010101001010100110011001000000101001000111001101111100101101010111101222222221111221111221211111112211122121212122121112112122111222121222221111111111111111111111", "positions_angstrom": [[2.879, 8.81, 11.842], [0.029, 0.477, 6.178], [3.316, 3.602, 14.217], [1.788, 2.723, 9.527], [0.359, 4.674, 5.538], [9.405, 0.991, 16.17], [9.82, 3.483, 7.56], [7.317, 0.773, 11.56], [0.684, 6.24, 7.748], [7.966, 5.126, 12.081], [0.181, 1.954, 5.526], [3.672, 9.9, 7.83], [0.306, 6.324, 10.455], [10.15, 7.222, 5.549], [4.595, 3.823, 9.478], [7.643, 7.976, 5.627], [-0.005, 5.599, 9.052], [6.54, 6.491, 7.425], [8.519, 3.264, 5.258], [5.641, 10.212, 9.858], [9.096, 10.414, 13.398], [5.299, 6.483, 8.437], [2.772, 0.63, 7.228], [1.837, 3.12, 13.639], [7.191, 10.033, 10.395], [7.267, 3.893, 7.48], [9.726, 9.904, 8.698], [3.849, 6.466, 13.347], [4.418, 3.445, 7.929], [9.18, 8.419, 6.054], [9.658, 9.838, 5.378], [4.358, 3.107, 6.358], [4.987, 6.878, 5.347], [2.139, 1.494, 8.456], [9.002, 3.08, 14.044], [1.559, 10.446, 6.386], [1.355, 9.106, 12.427], [0.732, 6.16, 6.118], [6.57, 6.749, 5.837], [5.091, 7.928, 9.085], [3.713, 6.039, 6.009], [9.44, 8.628, 7.673], [3.912, 6.239, 7.613], [5.399, 2.838, 10.396], [4.387, 9.367, 9.242], [3.395, 4.885, 13.1], [8.556, 4.02, 8.435], [9.779, 0.637, 7.622], [3.925, 9.614, 12.777], [8.703, 3.538, 17.691], [2.232, 6.563, 5.616], [0.712, 4.071, 9.456], [5.307, 5.306, 9.561], [7.762, 8.73, 11.132], [8.456, 3.163, 9.752], [7.609, 0.576, 13.168], [7.074, 5.351, 5.187], [8.817, 5.601, 8.758], [7.923, 0.376, 16.161], [9.993, 3.36, 5.949], [3.209, 7.208, 12.033], [1.327, 2.125, 10.961], [3.708, 4.437, 5.661], [0.094, 9.518, 9.962], [3.584, 1.677, 6.27], [5.374, 6.606, 13.766], [7.146, 3.866, 5.855], [3.021, 3.737, 9.969], [3.156, 9.257, 10.314], [8.213, 10.38, 9.219], [8.799, 5.701, 13.289], [5.812, 2.971, 5.625], [7.144, 3.24, 19.624], [0.192, 7.006, 23.311], [7.195, 7.005, 23.304], [3.695, 0.386, 21.833], [5.444, 3.051, 22.934], [7.194, 0.388, 21.835], [5.444, 4.522, 21.541], [8.947, 7.05, 21.348], [8.944, 3.05, 22.94], [5.366, 0.65, 17.746], [3.67, 9.942, 18.103], [1.872, 3.394, 17.624], [0.346, 9.932, 18.151], [5.446, 7.049, 21.348], [8.945, 4.522, 21.55], [3.635, 4.495, 17.738], [9.912, 3.014, 12.707], [3.728, 5.871, 19.648], [6.986, 9.793, 17.834], [7.195, 5.636, 21.831], [7.19, 4.198, 23.361], [2.084, 5.955, 17.662], [0.195, 5.638, 21.836], [7.116, 4.668, 18.154], [3.668, 3.153, 19.323], [6.332, 10.464, 13.908], [1.895, 2.099, 19.247], [4.354, 0.375, 14.205], [0.184, 5.942, 19.627], [0.15, 3.221, 19.481], [1.941, 1.802, 21.351], [1.943, 9.774, 21.55], [8.902, 2.185, 19.316], [0.24, 0.634, 19.784], [0.272, 8.408, 19.476], [0.192, 0.388, 21.837], [5.446, 1.799, 21.351], [5.345, 7.249, 19.29], [1.941, 7.053, 21.353], [3.738, 0.67, 19.735], [3.694, 5.637, 21.832], [1.964, 8.691, 17.534], [3.696, 7.003, 23.307], [9.014, 9.004, 17.79], [8.943, 9.773, 21.545], [3.695, 4.196, 23.359], [0.189, 7.688, 15.297], [5.445, 9.771, 21.544], [5.436, 2.063, 19.205], [7.343, 0.676, 19.456], [7.087, 5.92, 19.724], [0.194, 1.756, 23.312], [8.736, 6.13, 17.713], [8.931, 7.424, 19.231], [1.944, 3.05, 22.937], [2.021, 0.675, 17.827], [7.193, 9.447, 23.361], [0.191, 9.448, 23.362], [3.536, 4.245, 15.679], [5.403, 6.011, 17.568], [1.972, 7.23, 19.225], [1.943, 8.301, 22.938], [3.695, 9.445, 23.361], [0.194, 4.199, 23.364], [5.244, 8.643, 17.803], [7.194, 1.756, 23.31], [3.585, 8.444, 19.532], [3.694, 1.754, 23.306], [1.944, 4.523, 21.548], [8.944, 1.802, 21.354], [5.445, 8.299, 22.934], [8.943, 8.3, 22.934], [0.763, 1.074, 12.845], [7.131, 8.406, 19.364], [1.857, 8.912, 15.121], [0.139, 4.704, 17.769], [8.81, 8.632, 15.251], [-0.013, 10.272, 15.89], [-0.052, 5.76, 13.005], [8.682, 4.597, 14.547], [7.669, 2.214, 13.616], [7.029, 8.382, 16.166], [2.262, 0.443, 14.31], [5.517, 3.483, 17.7], [8.515, 7.262, 13.566], [3.999, 9.603, 15.764], [1.137, 4.472, 11.912], [9.755, 2.247, 15.218], [5.126, 7.423, 15.799], [7.215, 3.178, 11.408], [4.352, 2.372, 13.945], [9.758, 1.242, 17.709], [3.062, 7.108, 14.656], [9.828, 8.115, 11.491]]}, "run_times": ["melt and quench of 2 cells with the learned potential PET-MAD, 64 runs (166 atoms): 2,301 to 6,951 s each on 4 vCPUs (AMD EPYC, Intel Xeon).", "r²SCAN relaxation in VASP, 128 runs (166 atoms): 1,410 to 22,341 s each on 16 vCPUs (AMD EPYC, Intel Xeon).", "HSE06 single point in VASP, 4 runs (166 atoms): 1,555 to 2,785 s each on 16 vCPUs (AMD EPYC, Intel Xeon)."]}